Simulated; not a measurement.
{"formula": "Ta4AlC3", "space_group": "P6_3/mmc", "property": "a first look at the phonon spectrum and its stability", "method": {"name": "harmonic phonons in a learned potential, starting from the crystal as relaxed in r²SCAN", "program": "the learned potential PET-MAD", "settings": {"potential": "PET-MAD"}, "run_in": "PET-MAD", "by_quantity": ["standard entropy: PET-MAD, harmonic, on a structure that the potential relaxed and DFT didn't, at 298 K", "heat capacity: PET-MAD, harmonic, at constant volume, on a structure that the potential relaxed and DFT didn't, at 298 K", "highest phonon at Γ without LO–TO splitting: PET-MAD, harmonic, on a structure that the potential relaxed and DFT didn't"], "in_general": "The potential, and not DFT, relaxes the crystal. Force constants come from moving each atom in a supercell. A potential has no electric fields or spins, so the LO–TO splitting is missing. In PET-MAD, 14 of 217 non-magnetic crystals known at room temperature have imaginary modes, and nine in ten of the stable ones' entropies lie within 8% of measured ones (CRC Handbook; Robie and Hemingway, 1995). The potential gives the forces, and no DFT is run. Our own scripts relax the crystal, and find the force constants and frequencies at the calculated wavevectors. phonopy interpolates, and the scripts sum over its modes.", "caveats": ["Two forms have this group. This is β, with some Ta in trigonal prisms of C, and α is calculated apart."]}, "notes": ["Dispersion: every mode's frequency in cm⁻¹ along three lines from Γ, in the reciprocal axes of the conventional cell, up to the wave that doubles the primitive cell. A point with * is interpolated."], "values": {"has_no_imaginary_phonon_by_a_learned_potential": true, "lowest_optical_phonon_at_Γ_(negative_if_imaginary)_by_a_learned_potential_in_cm⁻¹": 37, "highest_phonon_at_Γ_without_the_LO_shift_by_a_learned_potential_in_cm⁻¹": 705, "lowest_phonon_among_the_waves_that_double_the_cell_(negative_if_imaginary)_by_a_learned_potential_in_cm⁻¹": 22, "most_imaginary_phonon_(negative_or_0_if_there_is_none)_by_a_learned_potential_in_cm⁻¹": 0, "top_of_the_phonon_spectrum_by_a_learned_potential_in_cm⁻¹": 705, "mean_phonon_frequency_by_a_learned_potential_in_cm⁻¹": 315, "ratio_of_the_lowest_phonon_gap's_upper_edge_to_its_lower_(1_if_there_is_no_gap)_by_a_learned_potential": 1.3, "zero-point_energy_by_a_learned_potential_in_meV_per_atom": 58.7, "vibrational_entropy_at_298_K_by_a_learned_potential_in_J/(K·mol_of_atoms)": 24.6, "harmonic_heat_capacity_at_298_K_by_a_learned_potential_in_J/(K·mol_of_atoms)": 19.8}, "structure": {"cell": {"a": 3.089, "c": 24.614}, "sites": [["Ta", "4f", "1/3", "2/3", 0.0547], ["Ta", "4f", "1/3", "2/3", 0.6593], ["Al", "2c", "1/3", "2/3", 0.25], ["C", "2a", 0, 0, 0], ["C", "4e", 0, 0, 0.1104]], "relaxed_in": "r²SCAN", "starting_structure": "a calculated one from the Materials Project"}, "notes_on_the_results": {"notes": ["Harmonic phonons in the learned potential PET-MAD, which learned r²SCAN, from moving each atom in a supercell at least 10 Å across. The potential itself relaxed the crystal, to 12.72 Å³ per atom, and every value here is for that structure, which DFT didn't relax.", "Stability: no mode is imaginary at the wavevectors that were calculated, and the interpolation finds none between them, though it can miss a weak instability to a uniform strain.", "At Γ the optical modes are at 37 (×2), 40, 49 (×2), 70 (×2), 80, 91, 95 (×2), 101 (×2), 120 (×2), 121 (×2), 147, 150, 160 (×2), 160 (×2), 181, 183, 293, 294, 515 (×2), 515 (×2), 542, 545, 573 (×2), 576 (×2), 578 (×2), 581 (×2), 608, 609, 704 and 705 cm⁻¹. No mode elsewhere is higher.", "On the zone's boundary, where a wave doubles the cell, the lowest mode at each point is 22 cm⁻¹ at A, 82 cm⁻¹ at M and 83 cm⁻¹ at L. The softest has 93% of its kinetic energy on Ta, and moves the atoms mostly perpendicular to c.", "Branches, with each element's share of their kinetic energy: 28 from 0 to 225 cm⁻¹ (85% Ta, 14% Al); 2 from 293 to 319 cm⁻¹ (97% Al); 18 from 515 to 705 cm⁻¹ (99% C). The widest gap between them spans 196 cm⁻¹. The lowest gap runs from 225 to 293 cm⁻¹, and the frequency of its upper edge is 1.30 times that of its lower edge.", "The mean frequency is 315 cm⁻¹. By element it is 132 for Ta, 229 for Al and 589 for C. At 298 K the root-mean-square displacement along one axis, averaged over all directions, is 0.058 Å for Ta, 0.087 Å for Al and 0.062 Å for C.", "The zero-point energy is 58.7 meV per atom, and the vibrational free energy, with it, is 21 meV per atom at 298 K, −82 at 600 K and −274 at 1000 K. At 298 K the entropy is 24.6 and the heat capacity at constant volume 19.8 J/(K·mol of atoms), which is 79% of 3R. These leave out anharmonicity, thermal expansion and any part of the electrons or spins.", "Along (ζ, 0, 0), ζ = 0: 0 (×3), 37 (×2), 40, 49 (×2), 70 (×2), 80, 91, 95 (×2), 101 (×2), 120 (×2), 121 (×2), 147, 150, 160 (×2), 160 (×2), 181, 183, 293, 294, 515 (×2), 515 (×2), 542, 545, 573 (×2), 576 (×2), 578 (×2), 581 (×2), 608, 609, 704, 705; ζ = 1/4*: 65, 69, 87, 88, 91, 93, 94, 99, 100, 105, 113, 113, 115, 116, 126, 127, 132, 134, 143, 146, 152, 164, 164, 171 (×2), 171, 199, 199, 309, 309, 524 (×2), 533, 534, 551, 551, 585, 586, 587, 589, 594, 596, 612, 613, 628, 628, 688, 688; ζ = 1/2: 82, 84, 118, 118, 119, 119, 120, 124, 124, 125, 131, 132, 136, 136, 137, 137, 146, 151, 151, 152, 171, 171, 177, 177, 179 (×2), 224, 224, 318 (×2), 538, 539, 545 (×2), 590, 592, 598, 598, 604, 605 (×2), 605, 640, 641, 642, 643, 672, 673.", "Along (ζ, ζ, 0), ζ = 0: as above; ζ = 1/3: 87 (×2), 112 (×2), 115 (×2), 121 (×2), 134 (×2), 135 (×2), 137, 138, 149 (×2), 150 (×2), 152, 153, 172, 174, 174, 176, 218 (×2), 224 (×2), 319 (×2), 548, 548, 571 (×2), 571 (×2), 597, 598, 622 (×2), 624 (×2), 629 (×2), 631 (×2), 651, 652; ζ = 1/2: 82, 84, 118, 118, 119, 119, 120, 124, 124, 125, 131, 132, 136, 136, 137, 137, 146, 151, 151, 152, 171, 171, 177, 177, 179 (×2), 224, 224, 318 (×2), 538, 539, 545 (×2), 590, 592, 598, 598, 604, 605 (×2), 605, 640, 641, 642, 643, 672, 673.", "Along (0, 0, ζ), ζ = 0: as above; ζ = 1/4*: 11 (×2), 14, 31 (×2), 36, 54 (×2), 67 (×2), 82, 90, 96 (×2), 101 (×2), 120 (×2), 121 (×2), 147, 149, 160 (×2), 160 (×2), 181, 183, 294, 294, 515 (×2), 515 (×2), 543, 545, 573 (×2), 575 (×2), 579 (×2), 581 (×2), 608, 609, 704, 705; ζ = 1/2: 22 (×4), 26 (×2), 62 (×4), 86 (×2), 99 (×4), 121 (×4), 148 (×2), 160 (×4), 182 (×2), 294 (×2), 515 (×4), 544 (×2), 574 (×4), 580 (×4), 608 (×2), 704 (×2)."]}, "run_times": {"this_calculation": ["The learned potential PET-MAD, relaxation, and finite-displacement phonons in a supercell (384 atoms, 96 displacements): 4.9 min on 4 vCPUs (AMD EPYC).", "phonopy, phonon spectrum and thermal properties from given force constants (16 atoms): 3 s on 4 vCPUs (AMD EPYC).", "phonopy, phonon dispersion from given force constants (16 atoms): 2 s on 4 vCPUs (AMD EPYC).", "Together these used 20 vCPU-minutes."]}}